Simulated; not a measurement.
{"formula": "Y2CrVO8", "space_group": "F222", "property": "lattice thermal conductivity", "of": {"temperature_K": 600}, "method": {"name": "the phonons' Boltzmann equation with three-phonon, four-phonon and isotope scattering but none by spins, and wave-like tunnelling between branches, on forces from r²SCAN+U", "program": "The DFT code, phono3py 4.13 and FourPhonon 1.3, with our own scripts for the force constants", "known_error": "Our test against measurement left out runs that failed such a check."}, "notes": ["The crystal is taken as perfectly ordered, and any mixing of its elements on one kind of site, as in a solid solution, would usually lower the conductivity, and greatly if their masses differ widely.", "The forces are those of the ferromagnetic state that was calculated, at 0 K. Heat that the spins carry is left out, and so is their scattering of phonons. That scattering would lower the lattice's part, above all where the spins are disordered. In our test at 300 K, MnF₂, MnO and MnTe, and NiO and Fe₂O₃ with a U, came out at 0.7 to 1.4 times their measured conductivities, but Cr₂O₃ at 3.4 times.", "An element's sites are numbered in the order in which the structure lists them.", "Wavevectors q are in the reciprocal axes of the conventional cell.", "The remaining notes are on the crystal's structure and ground state.", "r²SCAN+U can choose the wrong magnetic order, or give one to a crystal that really has none.", "With a U, an order of the d orbitals can distort a crystal far more than it really does."], "caution": "Some of these results are doubtful; see the notes after them.", "structure": {"cell": {"a": 6.266, "b": 10.028, "c": 10.113}, "sites": [["Y", "4a", 0, 0, 0], ["Y", "4c", 0.25, 0.25, 0.25], ["Cr", "4b", 0, 0, 0.5], ["V", "4d", 0.25, 0.25, 0.75], ["O", "16k", 0.0752, 0.1568, 0.8407], ["O", "16k", 0.1731, 0.0953, 0.4125]], "relaxed_in": "r²SCAN+U (U = 1 eV on Cr and 1 eV on V)", "starting_structure": "a calculated one, made by putting other elements into a structure from the Materials Project or the Crystallography Open Database and relaxing it with the learned potential PET-OMat"}, "values": {"conductivity_W_per_m_K": null}, "ground_state": {"method": "r²SCAN+U", "program": "dft", "energy_above_hull_meV_per_atom": 1, "magnetic_order": "ferromagnetic", "kind_of_order_is_decided_in_this_method": false}, "notes_on_the_results": {"notes": ["Those differ slightly, which adds to the error of any difference between the runs, and can by itself fail a check.", "The conductivity isn't settled, since the fitted force constants miss the harmonic forces by 5.1%, where the limit is 5%. That is a failure of the fit, which in a magnet or a metal can come of the electrons changing their state as the atoms move.", "The solution itself came to 3.47 W/(m K), as a mean over directions. That and the figures below may be far off, and count as no values. The force constants were fitted to the forces in 118 randomly displaced supercells, with Born charges found by perturbation theory with PBEsol+U, on the crystal as relaxed in that, with a U of 2.8 eV on Cr and 2.4 eV on V.", "By direction, the solution came to 4.44 W/(m K) along a, 3.03 along b and 2.94 along c.", "The heat capacity is 2.85 MJ/(m³ K). In displacements as large as classical thermal motion's, the cubic forces are 21% of the harmonic ones. The strongest bonds set that figure, which says little of a loosely held atom. Over all the modes, most of which carry little heat, the phonons' widths are on average 4.8% of their frequencies. Four-phonon collisions make 15% of the scattering of those that carry the heat.", "Half of the heat is carried by phonons below 78 cm⁻¹, and nine tenths below 238, in a spectrum that reaches 950 and whose widest gap runs from 501 to 762. Half is carried by free paths of over 8.0 nm, in modes that hold 1.5% of the heat capacity. Half is carried by phonons that are faster than 3.5 km/s, and half by those that live longer than 2.1 ps. These medians follow whichever modes still carry the heat, so more scattering can raise them.", "By frequency, in steps of 50 cm⁻¹ from zero, the shares of the heat are 26, 39, 13, 10, 3, 1, 2, 1 and 0%, with 5% above 450. By branch, counted from the lowest at each wavevector, the first 6 carry 32, 23, 16, 2, 2 and 2%, and the other 30 together 22%.", "These are the 8 modes with the largest shares of the heat on this mesh of 700 wavevectors, each with its number of equivalent wavevectors, its frequency, speed and lifetime, and their joint share: branch 3 at q = (1/7, 0, 0), ×2, 66 cm⁻¹, 8.4 km/s, 5.3 ps, 2.1%; branch 3 at q = (0, 1/5, 0), ×2, 41 cm⁻¹, 6.0 km/s, 12 ps, 2.0%; branch 3 at q = (0, 0, 1/5), ×2, 42 cm⁻¹, 6.3 km/s, 11 ps, 2.0%; branch 3 at q = (1/7, 1/5, 0), ×4, 75 cm⁻¹, 7.5 km/s, 3.8 ps, 1.9%; branch 3 at q = (1/7, 0, 1/5), ×4, 75 cm⁻¹, 7.6 km/s, 3.1 ps, 1.6%; branch 3 at q = (1/7, 1/5, 1/5), ×8, 87 cm⁻¹, 6.8 km/s, 2.1 ps, 1.5%; branch 1 at q = (0, 0, 1/5), ×2, 22 cm⁻¹, 3.3 km/s, 28 ps, 1.5%; branch 1 at q = (1/7, 1/5, 1/5), ×8, 32 cm⁻¹, 2.9 km/s, 12 ps, 1.5%. The modes nearest Γ also stand for the longer waves that the mesh misses, so their shares, and those of the lowest frequencies, depend on the mesh. The four-phonon rates are sampled at random, so the lifetime and share of a mode that is scattered mostly that way can be far off.", "It would be 21% higher without four-phonon scattering, the same with one isotope of each element, and the same by relaxation times. Tunnelling between modes gives 21% of it, or 0.72 W/(m K), which is left out of the shares of the heat above. Our own correction for the longest sound waves, which phono3py's mesh samples poorly, gives 9% of the conductivity. In grains of 100 nm, whose walls scatter every phonon, it is 3.05 W/(m K), or 88% as much. That includes 0.72 W/(m K) of tunnelling, which was calculated again with the walls' scattering added to the modes' widths. Of the heat in those grains, tunnelling aside, half is carried below 87 cm⁻¹ and nine tenths below 286, and the lowest three branches carry 67%. With tunnelling, the conductivity within such a grain is 4.00 W/(m K) along a, 2.60 along b and 2.56 along c. Tunnelling isn't calculated again for the mean values without four-phonon scattering and with one isotope of each element, but is held at 0.72 W/(m K).", "By the fitted force constants, the lowest optical mode at Γ is 92 cm⁻¹, with 100% of its kinetic energy on O (57% on O1 and 43% on O2); and the lowest mode of the waves that double the cell, at the zone-boundary point q = (1, 0, 0), is 60 cm⁻¹, with 49% of its kinetic energy on Y (26% on Y2 and 24% on Y1), 25% on O (13% on O1 and 12% on O2), 13% on Cr and 12% on V. A mode can be low because its atoms are heavy, so these shares needn't show which atom is held most loosely.", "At 600 K its phonons are strongly damped. Heat then also shifts their frequencies, which is left out, and can change the value by a third or more.", "A separate calculation of its harmonic spectrum, by frozen waves, found no imaginary mode at its own wavevectors.", "The remaining notes are on the crystal's structure and ground state.", "The crystal's relaxation began in space group I-4m2 with 12 atoms in the primitive cell, and didn't keep that symmetry.", "The magnetic order is undecided, since the lowest states are too close to rank with confidence.", "The gap depends on the order: in r²SCAN+U and on the same k-points, another state, with opposed spins and no net moment, has a gap that is 0.15 eV wider.", "In our tests on oxides of tetravalent or pentavalent Cr, so narrow a gap in r²SCAN with a U was typically a quarter of HSE06's. So it may be several times too narrow, though the only one that we could set against measurement was too wide."]}, "run_times": {"this_property": ["Drawing of randomly displaced supercells: 3 s on 4 vCPUs (AMD EPYC).", "r²SCAN+U single point, 120 runs (spin-polarised): from 53 s (48 atoms, 3×3×3 k-mesh) to 16 min (60 atoms, 72 k-points) on 16 vCPUs (AMD EPYC), summing to 5.3 h.", "r²SCAN+U single point, with its SCF unconverged, 2 runs (60 atoms, 25 k-points, spin-polarised): 14 to 15 min each on 16 vCPUs (AMD EPYC).", "r²SCAN+U single point, 2 runs (60 atoms, 25 k-points, spin-polarised): 16 min each on 32 vCPUs (Intel Xeon).", "PBEsol+U single point, 5 runs (12 atoms, spin-polarised): from 7 s (32 k-points, light settings) to 28 s (256 k-points) on 4 vCPUs (AMD EPYC), summing to 65 s.", "PBEsol+U search for the lowest filling of the orbitals, 2 runs (12 atoms, 3×3×3 k-mesh, spin-polarised, light settings): 7 to 21 s each on 4 vCPUs (AMD EPYC).", "PBEsol+U relaxation, 2 runs (12 atoms, spin-polarised): 12 s (240 k-points, 2 steps) and 20 s (5×5×5 k-mesh, 7 steps) on 16 vCPUs (AMD EPYC).", "PBEsol+U single point with band energies (12 atoms, 240 k-points, bands at 151 k-points, spin-polarised): 19 s on 16 vCPUs (AMD EPYC).", "PBEsol+U single point with band energies (12 atoms, 240 k-points, bands at 24 k-points, spin-polarised): 25 s on 4 vCPUs (AMD EPYC).", "PBEsol+U DFPT permittivity and Born charges with their ground state (12 atoms, 240 k-points, further k-points of its own for the field's response, spin-polarised): 37 s on 16 vCPUs (AMD EPYC).", "phono3py and FourPhonon, phonon Boltzmann transport with three-phonon scattering and randomly sampled four-phonon processes, after a fit of force constants to given forces (12 atoms, 700 three-phonon q-points): 3.5 min on 16 vCPUs (Intel Xeon).", "Together these used 112 vCPU-hours."]}}